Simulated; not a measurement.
{"formula": "Mg2SnSiN4", "space_group": "I-42m", "property": "refractive index and optical absorption", "method": {"name": "r²SCAN by independent particles, moved to HSE06's gap, without excitons, local fields, phonons or spin–orbit coupling", "program": "dft", "known_error": "In our tests on 54 crystals with direct gaps over 1.2 eV, it missed the refractive index measured below the gap by 3% on average, while Abbe numbers were about a quarter too high, and absorption near the edge was often only half the measured."}, "notes": ["The onsets share the error of HSE06's gap. In our tests on 150 semiconductors to which it gave 1 to 4 eV, HSE06 missed the measured gap by 0.3 eV on average, and was up to about 1 eV too narrow in ionic ones.", "The remaining notes are on the crystal's structure and ground state.", "The gap in r²SCAN is typically 20 to 30% too narrow, by our tests."], "values": {"refractive_index_at_long_wavelengths": 2.15, "electronic_permittivity": 4.64, "refractive_index_at_589_nm": 2.23, "refractive_index_at_589_nm_by_polarisation": {"across c": 2.26, "along c": 2.15}, "birefringence_at_long_wavelengths": 0.098, "birefringence_at_589_nm": 0.114, "abbe_number": 20, "onset_of_direct_absorption_at_1_per_μm_eV": 3.21, "onset_above_band_gap_eV": 0.55, "onset_of_direct_absorption_at_10_per_μm_eV": 4.37, "direct_absorption_at_589_nm_per_μm": 0, "efficiency_of_an_ideal_solar_cell_0.5_μm_thick_by_direct_absorption_percent": 2.1}, "structure": {"cell": {"a": 4.511, "c": 9.482}, "sites": [["Mg", "4d", 0, 0.5, 0.25], ["Sn", "2a", 0, 0, 0], ["Si", "2b", 0, 0, 0.5], ["N", "8i", 0.2196, 0.2196, 0.3866]], "relaxed_in": "r²SCAN", "starting_structure": "a calculated one from the Alexandria database"}, "ground_state": {"method": "r²SCAN", "program": "dft", "energy_above_hull_meV_per_atom": 74, "magnetic_order": "none"}, "notes_on_the_results": {"notes": ["Every transition is moved up by 0.83 eV, which makes the least direct gap 3.18 eV, as in HSE06. The band gap in HSE06 is 2.67 eV, and without phonons nothing is absorbed between the two.", "The transition across r²SCAN's least direct gap, at Γ, is allowed: its Kane energy 2|p|²/m is 3.81 eV, as a mean over polarisations (5.7 across c and 0.00 along c). That is summed over the 2 transitions within about 0.03 eV of the lowest.", "Some polarisation reaches 1 per μm at 3.20 eV, and at 3.48 eV all of them do, a spread of 0.28 eV. By axis, it is first reached at 3.20 eV across c and 3.48 eV along c.", "Up to 10 eV, the mean ε₂, smoothed, has peaks of 5.5 at 6.2 eV, 6.1 at 8.1 eV and 5.1 at 9.4 eV.", "Sunlight (AM1.5G) offers 4.3 mA/cm² above the band gap of 2.67 eV, of which a film 500 nm thick on a mirror, with no reflection at its front, absorbs 1.0 by direct transitions. With only the radiative loss of a perfect absorber with that gap, a film's efficiency would be 2.1%. With so indirect a gap a real film also absorbs with a phonon's help, as silicon does, and could be far more efficient."]}, "run_times": {"this_property": ["HSE06 single point with band energies (8 atoms, 5×5×5 k-mesh, bands at 1 k-point): 15 s on 16 vCPUs (AMD EPYC).", "r²SCAN single point with independent-particle optics, 2 runs (8 atoms, 200 k-points): 9 s (1 k-point for the optics, 12 empty bands) and 90 s (23 empty bands) on 4 vCPUs (AMD EPYC).", "Together these used 11 vCPU-minutes."]}}